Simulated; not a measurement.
{"formula": "CaBiO(CO3)F", "space_group": "Pcca", "property": "Seebeck coefficient against doping and temperature", "of": {"carriers": "holes"}, "method": {"name": "Boltzmann equation at a constant relaxation time, on HSE06's bands with spin–orbit coupling, as our own script fitted them to its levels and r²SCAN's", "program": "The DFT code and BoltzTraP2 26.3.1", "known_error": "In our only tests with gaps over 1 eV in r²SCAN, on three oxides and TiCoSb, whose gaps reach 2.2 eV, it fell short of all 14 measured coefficients, typically by a third. Our checks add no k-points between the lines that a note describes, so a value can occasionally be off by several times what they show, above all where many bands cross near an edge, as in a supercell."}, "notes": ["Each mass is that of one parabolic band with as many holes and the same conductivity or Seebeck coefficient.", "The values without an axis are for grains of all orientations side by side.", "While one sign of carrier conducts, the coefficient depends on how the relaxation time changes with energy, and not on its length. The second set of values has scattering in proportion to the density of states, which in doped crystals missed measurements by more, nearly always falling short, and sometimes had the wrong sign.", "Doping only moves the Fermi level in the static crystal's bands, which is crude at 10²¹ per cm³. Phonon drag and polarons are left out, and whether the crystal can be so doped or so heated isn't calculated.", "The remaining notes are on the crystal's structure and ground state.", "With spin–orbit coupling a gap in r²SCAN is usually too narrow, so it needn't be nearer the real one than the gap without."], "caution": "Some of these results are doubtful; see the notes after them.", "values": {"net_doping_per_cm3": [1e+18, 1e+19, 1e+20, 1e+21], "seebeck_coefficient_microvolt_per_K": {"300 K": [792, 593, 397, 210], "600 K": [836, 637, 439, 238], "900 K": [846, 647, 448, 247]}, "seebeck_coefficient_with_scattering_by_density_of_states_microvolt_per_K": {"300 K": [670, 472, 277, 112], "600 K": [780, 581, 384, 190], "900 K": [815, 617, 419, 220]}, "seebeck_coefficient_by_axis_microvolt_per_K": {"a": {"300 K": [801, 603, 406, 215], "600 K": [837, 639, 440, 239], "900 K": [846, 647, 449, 247]}, "b": {"300 K": [730, 532, 337, 163], "600 K": [null, null, null, null], "900 K": [null, null, null, null]}, "c": {"300 K": [796, 598, 401, 213], "600 K": [838, 639, 441, 240], "900 K": [847, 649, 450, 248]}}, "conductivity_over_relaxation_time_1e18_per_ohm_m_s": {"300 K": [0.0031, 0.031, 0.3, 2.7], "600 K": [0.0018, 0.018, 0.18, 1.7], "900 K": [0.0013, 0.013, 0.13, 1.2]}, "conductivity_over_relaxation_time_by_axis_1e18_per_ohm_m_s": {"a": {"300 K": [0.0044, 0.044, 0.43, 4.0], "600 K": [0.0027, 0.027, 0.27, 2.5], "900 K": [0.0019, 0.019, 0.19, 1.8]}, "b": {"300 K": [0.00095, 0.0095, 0.091, 0.68], "600 K": [null, null, null, null], "900 K": [null, null, null, null]}, "c": {"300 K": [0.0039, 0.039, 0.38, 3.5], "600 K": [0.0024, 0.024, 0.23, 2.2], "900 K": [0.0017, 0.017, 0.16, 1.6]}}, "fermi_level_below_the_valence_band_top_eV": {"300 K": [-0.17, -0.11, -0.05, 0.02], "600 K": [-0.41, -0.29, -0.17, -0.04], "900 K": [-0.66, -0.48, -0.3, -0.11]}, "conductivity_mass_in_electron_masses": {"300 K": [9.2, 9.2, 9.3, 10], "600 K": [15, 15, 16, 16], "900 K": [22, 22, 22, 24]}, "seebeck_mass_in_electron_masses": {"300 K": [10, 10, 10, 10], "600 K": [7.1, 7.1, 7.0, 6.6], "900 K": [5.1, 5.1, 5.1, 4.7]}, "highest_power_factor_over_relaxation_time_1e10_W_per_m_K2_s": {"300 K": 12, "600 K": 9.7, "900 K": 7.3}, "doping_at_that_power_factor_per_cm3": {"300 K": 1e+21, "600 K": 1e+21, "900 K": 1e+21}, "seebeck_coefficient_at_that_power_factor_microvolt_per_K": {"300 K": 210, "600 K": 238, "900 K": 247}, "gap_of_these_bands_eV": 3.61}, "structure": {"cell": {"a": 5.354, "b": 13.591, "c": 5.359}, "sites": [["Ca", "4c", 0, 0.4006, 0.25], ["Bi", "4c", 0, 0.0945, 0.25], ["C", "4c", 0, 0.7439, 0.25], ["O", "4c", 0, 0.8406, 0.25], ["O", "4d", 0.25, 0, 0.0027], ["O", "8f", 0.1482, 0.3007, 0.8973], ["F", "4e", 0.25, 0.5, 0.0125]], "relaxed_in": "r²SCAN", "starting_structure": "a measured one from the Crystallography Open Database"}, "ground_state": {"method": "r²SCAN", "program": "dft", "energy_above_hull_meV_per_atom": 0, "magnetic_order": "none"}, "notes_on_the_results": {"notes": ["The holes are so heavy that they may hop rather than move in bands, which the calculation assumes.", "The bands are r²SCAN's, corrected by a fit to HSE06's own levels at 36 k-points. Near the edges the fit misses a point that is left out of it by about 2 meV, on average.", "The bands have a gap of 3.61 eV, against a gap of 2.57 eV in r²SCAN with spin–orbit coupling.", "The sums count the calculated bands' states within 1.2 eV of the band edges, with BoltzTraP2's limit on the Fermi function's argument (fd._FD_XMAX) set to 60. For the second set, our script finds the mean squared velocity at each energy in bins of 0.005 meV, on up to eight randomly shifted k-meshes.", "BoltzTraP2 interpolated the bands from 369 k-points that symmetry leaves distinct, and misses further points near the edges by about 1 meV. The crystal's lattice planes lie up to 13.6 Å apart, so each k-point near a band edge was put on a line of 16 across the zone, at right angles to those planes. As a check, the sums were repeated with lines of half as many, and with a Fourier series that is smoother from one line to the next, each time with other random shifts. That changes the given tables of Seebeck coefficients and conductivities by 4% or less, with a coefficient's size taken as at least 86 μV/K and at most 500. Any that it changes by over 5%, or doesn't give, is null, as is an axis's coefficient wherever its conductivity is. So is any mass or power factor that rests on one, or itself changes by over 10%, or whose best doping isn't settled.", "The highest power factor is sought among the dopings of 10¹⁷ to 10²¹ per cm³ that give the coefficient the carriers' own sign, and leave the Fermi level within 0.5 eV of the gap. At 300, 600 and 900 K it is still rising at one of those limits.", "The remaining notes are on the crystal's structure and ground state.", "Without spin–orbit coupling, a wide gap in r²SCAN of an oxide of Bi is typically within about 10% of the measured edge of absorption."]}, "run_times": {"this_property": ["r²SCAN+SOC single point with band energies, 6 runs (32 atoms, 36 k-points): from 23 s (bands at 6 k-points) to 81 s (bands at 61 k-points) on 16 vCPUs, summing to 4.1 min.", "Gaussian-process model of a hybrid's correction to the bands, 3 runs: 1 to 2 s each on 4 vCPUs (AMD EPYC), summing to 4 s.", "HSE06+SOC single point with band energies, 5 runs (32 atoms, 12 k-points, bands at 6 k-points, light settings): 84 s to 1.7 min each on 32 vCPUs (AMD EPYC), summing to 7.9 min.", "r²SCAN+SOC single point with band energies, 5 runs (32 atoms, 36 k-points): from 2.0 min (bands at 54 k-points) to 5.4 min (bands at 55 k-points) on 16 vCPUs (Intel Xeon), summing to 16 min.", "BoltzTraP2, band interpolation and Boltzmann transport, 3 runs (32 atoms, 14 bands): from 26 s (201 irreducible k-points) to 44 s (369 irreducible k-points) on 4 vCPUs (AMD EPYC), summing to 99 s.", "Together these used 9.8 vCPU-hours."]}}